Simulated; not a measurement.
{"formula": "BaCa3(CO3)4", "space_group": "R32", "property": "orbital make-up of the electronic states", "method": {"name": "r²SCAN, with Löwdin's projections of the states", "program": "our DFT code", "known_error": "In our tests on 61 crystals, our DFT code and VASP agreed within 0.05 eV on a centre and 1 point on a share nine times in ten, but another choice of orbitals often changes a share by 10 to 60% of itself, and typically moves a centre by 0.1 eV, or by 0.3 for an early metal's d and 0.7 for a metal's p."}, "notes": ["Our DFT code projects the states on free atoms' orbitals, made orthogonal by Löwdin's method, and our own script averages over energy, so counts and shares are approximate.", "A shell's centre is the mean energy of the middle 80% of its filled states, over all its element's atoms, and its marks are the means around their 10% and 90% points. Its count includes its share of the bonds, so a formally empty shell has one too.", "What a shell has below the lowest energy that is counted, as in the 2s bands of N, O and F, is left out, so its count can be short.", "Energies are from the valence-band top, and states are counted down to −12 eV, or −17 for Ba 5p. A shell may have gaps between its marks, so its centre is a mean and needn't be a level. Weight in a distant band can pull a mark far out, and the centre too.", "The shares of the highest filled and the lowest empty state are means over any states that are degenerate with them. Those within 0.3 eV can differ, since a flatter band nearby can outweigh that state.", "The rest of the states lies in shells that aren't named, such as most elements' outer s, or in no orbital, as between the atoms. Most metals' empty p shells aren't projected on, so their neighbours' counts and shares take in part of that weight.", "The empty d shells of Ba and Ca are projected on for the shares, and not for the counts.", "The d shells of Ba and Ca are wide enough to take in part of the neighbours' states, so their weight in the filled states can be too high.", "These states are calculated without spin–orbit coupling, which would split Ba 5p.", "The remaining notes are on the crystal's structure and ground state.", "The gap in r²SCAN is typically 20 to 30% too narrow, by our tests."], "values": {"filled_shells": {"Ba 5p": {"electrons_per_atom": 5.9, "centre_eV": -10.81, "lower_mark_eV": -10.9, "upper_mark_eV": -8.9}, "C 2p": {"electrons_per_atom": 1.4, "centre_eV": -5.97, "lower_mark_eV": -6.4, "upper_mark_eV": -5.5}, "O 2p": {"electrons_per_atom": 4.9, "centre_eV": -3.16, "lower_mark_eV": -7.0, "upper_mark_eV": -0.7}}, "shares_within_0.3_eV_of_the_valence_band_top_percent": {"O 2p": 96, "Ca 3d": 2, "the rest": 1}, "shares_within_0.3_eV_of_the_conduction_band_bottom_percent": {"C 2p": 41, "O 2p": 22, "Ca 3d": 17, "Ba 5d": 8, "the rest": 13}, "shares_of_the_highest_filled_state_percent": {"O 2p": 99, "the rest": 1}, "shares_of_the_lowest_empty_state_percent": {"C 2p": 35, "Ca 3d": 24, "O 2p": 15, "Ba 5d": 7, "the rest": 20}}, "structure": {"cell": {"a": 10.248, "c": 8.893}, "sites": [["Ba", "3a", 0, 0, 0], ["Ca", "9d", 0.5388, 0, 0], ["C", "3b", 0, 0, 0.5], ["C", "9e", 0.4599, 0, 0.5], ["O", "9e", 0.5864, 0, 0.5], ["O", "9e", 0.8742, 0, 0.5], ["O", "18f", 0.003, 0.2089, 0.8165]], "relaxed_in": "r²SCAN", "starting_structure": "a calculated one from the Alexandria database"}, "ground_state": {"method": "r²SCAN", "program": "our DFT code", "energy_above_hull_meV_per_atom": 21, "magnetic_order": "none"}, "notes_on_the_results": {"notes": ["The highest energy at which Ba 5p holds most of the states is −10.67 eV, and the next band begins 2.15 eV above that."]}, "run_times": {"this_property": ["Our DFT code, r²SCAN single point with density of states, 2 runs (20 atoms, 4×4×4 k-mesh, 9×9×9 k-mesh for the density of states): 27 to 33 s each on 16 vCPUs (AMD EPYC).", "Of these, the runs added for the analysis of the shells (methods run: r²SCAN) used 7.2 vCPU-minutes.", "Of these, the runs added for the analysis of the band edges (methods run: r²SCAN) used 8.8 vCPU-minutes.", "A calculation may also rest on runs that weren't added for it."]}}